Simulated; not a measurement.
{"formula": "Au6Ga2Ge", "space_group": "C2/m", "property": "Mössbauer parameters", "of": {"nucleus": "197Au"}, "method": {"name": "r²SCAN", "program": "dft", "known_error": "Those of linear gold(I) were 11 to 38% too small, and those of square-planar gold(III) up to 1.9 mm/s off, most of all where the measured one is near zero."}, "notes": ["Spin–orbit coupling is left out, which can move the gradients at and beside Au. In our tests it moved some heavy elements' by next to nothing, and Bi's in Bi₂Se₃ by over half.", "Where the asymmetry is near 1, the signs and Vzz's axis say little.", "The line was fitted to shifts from −1.47 to +2.45 mm/s, so one outside that range may be further off."], "caution": "The crystal's structure or ground state is in some doubt; see the notes after the results.", "values": {"sites": {"Au1": {"isomer_shift_mm_per_s": null, "quadrupole_splitting_mm_per_s": 0.9, "Vzz_1e21_V_per_m2": 7.33, "asymmetry": 1.0}, "Au2": {"isomer_shift_mm_per_s": null, "quadrupole_splitting_mm_per_s": 1.09, "Vzz_1e21_V_per_m2": 9.65, "asymmetry": 0.65, "Vzz_axis": "at 80° to its shortest bond (to Ga)"}, "Au3": {"isomer_shift_mm_per_s": null, "quadrupole_splitting_mm_per_s": 0.36, "Vzz_1e21_V_per_m2": 3.34, "asymmetry": 0.26, "Vzz_axis": "towards a neighbouring Au"}}}, "structure": {"cell": {"a": 12.096, "b": 4.56, "c": 7.621, "beta": 128.59}, "sites": [["Au", "4i", 0.1704, 0, 0.8471], ["Au", "4i", 0.2942, 0, 0.3376], ["Au", "4i", 0.4843, 0, 0.1772], ["Ga", "4i", 0.1258, 0, 0.4566], ["Ge", "2a", 0, 0, 0]], "relaxed_in": "r²SCAN", "starting_structure": "a calculated one from the Alexandria database"}, "ground_state": {"method": "r²SCAN", "program": "dft", "energy_above_hull_meV_per_atom": 90, "magnetic_order": "none"}, "notes_on_the_results": {"notes": ["The parameters are for atoms at rest. Velocities are for the γ ray of 77.3 keV. The splitting has the sign of eQVzz, for the ground level's tabulated quadrupole moment Q of +547 mb (Stone, IAEA, INDC(NDS)-0833, 2021). A site's number counts its element's sites in the structure's order.", "At Au1 the isomer shift comes out as +0.81 mm/s.", "At Au1 the asymmetry is so near 1 that the quadrupole splitting and Vzz have no sign.", "At Au2 the isomer shift comes out as +2.66 mm/s.", "At Au3 the isomer shift comes out as +0.98 mm/s.", "By Löwdin's projections in the DFT code, Au1's d orbitals hold 9.70 electrons, and dxy + dx²−y² − (dxz + dyz)/2 − dz² is −0.03, with z along the axis of Vzz; Au2's d orbitals hold 9.65 electrons, and dxy + dx²−y² − (dxz + dyz)/2 − dz² is −0.03, with z along the axis of Vzz; Au3's d orbitals hold 9.69 electrons, and dxy + dx²−y² − (dxz + dyz)/2 − dz² is −0.08, with z along the axis of Vzz. These counts move charge from anions to cations, so they compare only between sites with like neighbours, and to about 0.03 electron. A positive imbalance makes Vzz more positive, but uneven p orbitals, which aren't counted, often outweigh it.", "The isomer shift is against a source in Pt, from the density at the nucleus by a straight line that is fitted to the measured shifts of 12 sites. It misses those by nearly a fifth of their range, so the shift isn't given as a value.", "The remaining notes are on the crystal's structure and ground state.", "Started from a learned potential's guess instead, DFT relaxes the crystal into another form, with space group C2/m and 18.10 Å³ per atom, which is 14 meV per atom lower, and which the energy above the hull doesn't count."]}, "run_times": {"this_property": ["r²SCAN single point with electric field gradients (9 atoms, 2,592 k-points): 88 s on 16 vCPUs (Intel Xeon).", "r²SCAN single point with electric field gradients on a coarser k-mesh as a check (9 atoms, 1,176 k-points): 48 s on 4 vCPUs (Intel Xeon).", "r²SCAN single point (9 atoms, 576 k-points): 18 s on 16 vCPUs (AMD EPYC).", "Together these used 31 vCPU-minutes."]}}